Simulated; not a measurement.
{"formula": "MnSnF4", "space_group": "P-1", "property": "magnetic ordering temperature, exchange couplings and magnons", "method": {"name": "r²SCAN+U (U = 1.7 eV on Mn) fit to collinear orders' energies, with a classical Monte Carlo", "program": "The DFT code and UppASD 6.0.2", "known_error": "On oxides and fluorides with a U it was mostly too low, and came within a quarter of the measured ordering temperature for 7 of 9 in our first test but only 1 of 11 in a second, where it gave 0.1 to 2 times the measured one, and it was far too high for a ferromagnetic iodide."}, "notes": ["The couplings are from the energies of collinear orders, with the relaxed crystal held. 28 runs were made, in cells of up to 24 atoms. The k-meshes have 30 to 60 points.", "The magnons are from linear spin-wave theory without anisotropy.", "The Curie–Weiss temperature is much rougher than an ordering temperature, and can have the wrong sign where couplings compete.", "A coupling's neighbours are the number of such pairs that an atom of its first site has, on average.", "With the same couplings, quantum spins S would have mean-field and Curie–Weiss temperatures (S + 1)/S times as large as these classical ones.", "With a U the couplings and magnons may still be too strong. Classical spins order too low, which can hide that in the temperature.", "An element's sites are numbered as they come in the structure.", "The values leave out spin–orbit coupling.", "The remaining notes are on the crystal's structure and ground state.", "In our tests on five chlorides and bromides, the gap in r²SCAN with a U was up to 1.5 eV too narrow. We have tested no fluoride, whose gap may be several eV too narrow.", "r²SCAN+U can choose the wrong magnetic order, or give one to a crystal that really has none."], "values": {"neel_temperature_K": 22, "mean_field_temperature_K": 37, "curie_weiss_temperature_K": -38, "model_keeps_the_order": true, "magnon_bandwidth_meV": 3.9, "fastest_magnon_speed_km_per_s": 1.6, "slowest_magnon_speed_km_per_s": 0.78, "mean_spins_with_what_they_induce_μB": {"Mn1": 5.0, "Mn2": 5.0}, "chief_couplings": [{"pair": "Mn1–Mn2", "distance_Å": 3.78, "neighbours": 2, "spins": "opposed", "J_meV": -2.62}, {"pair": "Mn1–Mn2", "distance_Å": 3.82, "neighbours": 2, "spins": "opposed", "J_meV": -1.99}, {"pair": "Mn1–Mn1", "distance_Å": 5.55, "neighbours": 2, "spins": "parallel", "J_meV": -0.09}, {"pair": "Mn1–Mn1", "distance_Å": 6.85, "neighbours": 2, "spins": "opposed", "J_meV": -0.23}, {"pair": "Mn1–Mn1", "distance_Å": 7.3, "neighbours": 2, "spins": "opposed", "J_meV": -0.07}, {"pair": "Mn2–Mn2", "distance_Å": 6.85, "neighbours": 2, "spins": "opposed", "J_meV": -0.02}, {"pair": "Mn2–Mn2", "distance_Å": 7.08, "neighbours": 2, "spins": "opposed", "J_meV": -0.11}, {"pair": "Mn2–Mn2", "distance_Å": 7.56, "neighbours": 2, "spins": "opposed", "J_meV": -0.04}]}, "structure": {"cell": {"a": 5.192, "b": 5.552, "c": 6.847, "alpha": 71.22, "beta": 70.49, "gamma": 89.35}, "sites": [["Mn", "1a", 0, 0, 0], ["Mn", "1e", 0.5, 0.5, 0], ["Sn", "2i", 0.2253, 0.7336, 0.5615], ["F", "2i", 0.0246, 0.9883, 0.3095], ["F", "2i", 0.173, 0.4597, 0.3108], ["F", "2i", 0.2303, 0.3664, 0.8691], ["F", "2i", 0.3569, 0.8411, 0.8656]], "relaxed_in": "r²SCAN+U (U = 1.7 eV on Mn)", "starting_structure": "a calculated one from the Alexandria database"}, "ground_state": {"method": "r²SCAN+U", "program": "dft", "energy_above_hull_meV_per_atom": 16, "magnetic_order": "antiferromagnetic"}, "notes_on_the_results": {"notes": ["They are fitted to E = −Σ J e·e over pairs of unit vectors, so a positive J favours parallel spins. There are 16 couplings, out to 7.6 Å, which take in those of longer bonds. Of the couplings, 8 are too small to tell from none, and taken as none. The fit misses the energies by 0.01 meV per spin, where those energies span 9.7 meV per spin.", "All of one atom's couplings add up to: Mn1 +9.64, Mn2 +9.55 meV. In such a sum each counts as positive where it favours this order. In the model, parallel spins lie 9.7 meV per spin above this order, with the structure held.", "In the model this order is stable against every small turn, so no spiral, canting or other order lies lower."]}, "run_times": {"this_property": ["r²SCAN+U single point, 26 runs (24 atoms, spin-polarised): from 7 s (36 k-points) to 22 s (32 k-points) on 16 vCPUs, summing to 5.2 min.", "r²SCAN+U single point, 2 runs (12 atoms, 60 k-points, spin-polarised): 14 to 25 s each on 4 vCPUs (AMD EPYC).", "UppASD, classical Heisenberg Monte Carlo temperature scan with the model's ground state and spin waves (4 spins and 20 couplings per cell, supercells of some thousands of spins): 27 s on 16 vCPUs (AMD EPYC).", "Together these used 93 vCPU-minutes."]}}